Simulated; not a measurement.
{"formula": "SrGaAlTe4", "space_group": "P4/nbm", "property": "Seebeck coefficient against doping and temperature", "of": {"carriers": "holes"}, "method": {"name": "Boltzmann equation at a constant relaxation time, on HSE06's bands with spin–orbit coupling, as our own script fitted them to its levels and r²SCAN's", "program": "The DFT code and BoltzTraP2 26.3.1", "known_error": "In our only tests with gaps over 1 eV in r²SCAN, on three oxides and TiCoSb, whose gaps reach 2.2 eV, it fell short of all 14 measured coefficients, typically by a third. Our checks add no k-points between the lines that a note describes, so a value can occasionally be off by several times what they show, above all where many bands cross near an edge, as in a supercell."}, "notes": ["Each mass is that of one parabolic band with as many holes and the same conductivity or Seebeck coefficient.", "The values without an axis are for grains of all orientations side by side.", "While one sign of carrier conducts, the coefficient depends on how the relaxation time changes with energy, and not on its length. The second set of values has scattering in proportion to the density of states, which in doped crystals missed measurements by more, nearly always falling short, and sometimes had the wrong sign.", "The highest power factor is sought among the dopings of 10¹⁷ to 10²¹ per cm³ that give the coefficient the carriers' own sign, and leave the Fermi level within 0.5 eV of the gap.", "Doping only moves the Fermi level in the static crystal's bands, which is crude at 10²¹ per cm³. Phonon drag and polarons are left out, and whether the crystal can be so doped or so heated isn't calculated.", "The remaining notes are on the crystal's structure and ground state.", "Without spin–orbit coupling, a narrow gap in r²SCAN+rVV10 of a compound of Sb, Te, Hg or Tl can be too wide as well as too narrow.", "With spin–orbit coupling a gap in r²SCAN+rVV10 is usually too narrow, so it needn't be nearer the real one than the gap without."], "structure": {"origin_choice": 2, "cell": {"a": 8.263, "c": 6.711}, "sites": [["Sr", "2a", 0.25, 0.25, 0], ["Ga", "2c", 0.75, 0.25, 0], ["Al", "2d", 0.75, 0.25, 0.5], ["Te", "8m", 0.076, 0.924, 0.2503]], "relaxed_in": "r²SCAN+rVV10", "starting_structure": "a calculated one, made by putting other elements into a structure from the Materials Project or the Crystallography Open Database and relaxing it with the learned potential PET-OMat"}, "values": {"net_doping_per_cm3": [1e+18, 1e+19, 1e+20, 1e+21], "seebeck_coefficient_microvolt_per_K": {"300 K": [464, 274, 119, 44], "600 K": [585, 389, 207, 78], "900 K": [652, 456, 265, 106]}, "seebeck_coefficient_with_scattering_by_density_of_states_microvolt_per_K": {"300 K": [372, 184, 53, 20], "600 K": [492, 297, 123, 38], "900 K": [560, 367, 182, 56]}, "seebeck_coefficient_by_axis_microvolt_per_K": {"a": {"300 K": [508, 318, 156, 40], "600 K": [623, 426, 236, 72], "900 K": [673, 476, 280, 100]}, "c": {"300 K": [447, 255, 95, 50], "600 K": [559, 362, 183, 86], "900 K": [634, 437, 250, 111]}}, "conductivity_over_relaxation_time_1e18_per_ohm_m_s": {"300 K": [0.056, 0.53, 4.2, 25], "600 K": [0.039, 0.39, 3.5, 24], "900 K": [0.031, 0.31, 3.0, 22]}, "conductivity_over_relaxation_time_by_axis_1e18_per_ohm_m_s": {"a": {"300 K": [0.024, 0.24, 2.5, 22], "600 K": [0.024, 0.24, 2.4, 20], "900 K": [0.022, 0.22, 2.2, 18]}, "c": {"300 K": [0.12, 1.1, 7.7, 32], "600 K": [0.069, 0.68, 5.7, 32], "900 K": [0.05, 0.49, 4.5, 31]}}, "undoped_seebeck_coefficient_microvolt_per_K": {"600 K": -503, "900 K": -393}, "undoped_seebeck_coefficient_with_scattering_by_density_of_states_microvolt_per_K": {"600 K": -1059, "900 K": -738}, "undoped_seebeck_coefficient_by_axis_microvolt_per_K": {"a": {"600 K": -700, "900 K": -482}, "c": {"600 K": -248, "900 K": -268}}, "undoped_conductivity_over_relaxation_time_1e18_per_ohm_m_s": {"600 K": 9.3e-06, "900 K": 0.0013}, "undoped_conductivity_over_relaxation_time_by_axis_1e18_per_ohm_m_s": {"a": {"600 K": 7.9e-06, "900 K": 0.0011}, "c": {"600 K": 1.2e-05, "900 K": 0.0016}}, "undoped_carriers_of_each_sign_per_cm3": {"600 K": 66000000000000.0, "900 K": 1e+16}, "fermi_level_below_the_valence_band_top_eV": {"300 K": [-0.07, -0.01, 0.08, 0.26], "600 K": [-0.22, -0.1, 0.04, 0.25], "900 K": [-0.39, -0.21, -0.02, 0.23]}, "conductivity_mass_in_electron_masses": {"300 K": [0.51, 0.53, 0.67, 1.1], "600 K": [0.72, 0.73, 0.81, 1.2], "900 K": [0.9, 0.91, 0.95, 1.3]}, "seebeck_mass_in_electron_masses": {"300 K": [0.8, 0.82, 0.96, 1.5], "600 K": [1.0, 1.0, 1.1, 1.4], "900 K": [1.1, 1.2, 1.2, 1.3]}, "highest_power_factor_over_relaxation_time_1e10_W_per_m_K2_s": {"300 K": 6.1, "600 K": 17, "900 K": 28}, "doping_at_that_power_factor_per_cm3": {"300 K": 7e+19, "600 K": 4e+20, "900 K": 5e+20}, "seebeck_coefficient_at_that_power_factor_microvolt_per_K": {"300 K": 136, "600 K": 127, "900 K": 152}, "gap_of_these_bands_eV": 1.33}, "ground_state": {"method": "r²SCAN+rVV10", "program": "dft", "energy_above_hull_meV_per_atom": 1, "magnetic_order": "none"}, "notes_on_the_results": {"notes": ["The bands are r²SCAN's, corrected by a fit to HSE06's own levels at 35 k-points. Near the edges the fit misses a point that is left out of it by about 1 meV, on average.", "The bands have a gap of 1.33 eV, against a gap of 1.03 eV in r²SCAN with spin–orbit coupling.", "Within 0.3 eV of their top, the valence bands have maxima at Γ (one valley), at Γ (one valley, 0.18 eV lower) and at M (one valley, 0.27 eV lower). Valleys with a barrier of under 15 meV between them count as one. Where two bands cross, the interpolation can make the crossing look like a valley.", "The sums count the calculated bands' states within 1.2 eV of the band edges, with BoltzTraP2's limit on the Fermi function's argument (fd._FD_XMAX) set to 60. For the second set, our script finds the mean squared velocity at each energy in bins of 0.005 meV, on up to eight randomly shifted k-meshes.", "BoltzTraP2 interpolated the bands from 246 k-points that symmetry leaves distinct, and misses further points near the edges by about 1 meV. The crystal's lattice planes lie up to 8.3 Å apart, so each k-point near a band edge was put on a line of 16 across the zone, at right angles to those planes. As a check, the sums were repeated with lines of half as many, with other random shifts. That changes the given tables of Seebeck coefficients and conductivities by 2% or less, with a coefficient's size taken as at least 86 μV/K and at most 500.", "The undoped values hang on the gap, and the coefficient above all on the assumption that electrons and holes have the same relaxation time. At 600 and 900 K they hold only for a perfect crystal, since a real one's defects can outnumber so few carriers. At 300 K so few carriers cross the gap that they aren't given."]}, "run_times": {"this_property": ["r²SCAN single point, 2 runs (14 atoms): 9 s (24 k-points) and 22 s (96 k-points) on 4 vCPUs (AMD EPYC).", "r²SCAN single point with band energies (14 atoms, 24 k-points, bands at 35 k-points): 11 s on 16 vCPUs (AMD EPYC).", "r²SCAN single point with band energies, 2 runs (14 atoms, 24 k-points): 14 s (bands at 18 k-points) and 18 s (bands at 8 k-points) on 4 vCPUs (AMD EPYC).", "r²SCAN+SOC single point with band energies, 4 runs (14 atoms, 24 k-points): from 9 s (bands at 5 k-points) to 54 s (bands at 72 k-points) on 16 vCPUs (AMD EPYC), summing to 2.2 min.", "Gaussian-process model of a hybrid's correction to the bands, 3 runs: 1 s each on 4 vCPUs (AMD EPYC), summing to 3 s.", "HSE06+SOC single point with band energies, 3 runs (14 atoms, 8 k-points, light settings): from 65 s to 2.5 min (both of those: bands at 9 k-points) on 32 vCPUs, summing to 5.8 min.", "r²SCAN+SOC single point with band energies, 2 runs (14 atoms, 24 k-points): 68 s (bands at 85 k-points) and 4.3 min (bands at 86 k-points) on 16 vCPUs (Intel Xeon).", "BoltzTraP2, band interpolation and Boltzmann transport, 2 runs (14 atoms, 8 bands): 7 s (167 irreducible k-points) and 10 s (246 irreducible k-points) on 4 vCPUs (AMD EPYC).", "BoltzTraP2, band interpolation and search for valleys (14 atoms, 8 bands, 81 irreducible k-points): 3 s on 4 vCPUs (AMD EPYC).", "Together these used 5.3 vCPU-hours."]}}